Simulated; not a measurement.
{"formula": "Ba2ZrTaS6", "space_group": "P2_1/c", "property": "orbital make-up of the electronic states", "method": {"name": "r²SCAN, with Löwdin's projections of the states", "program": "our DFT code", "known_error": "In our tests on 61 crystals, our DFT code and VASP agreed within 0.05 eV on a centre and 1 point on a share nine times in ten, but another choice of orbitals often changes a share by 10 to 60% of itself, and typically moves a centre by 0.1 eV, or by 0.3 for an early metal's d and 0.7 for a metal's p."}, "notes": ["Our DFT code projects the states on free atoms' orbitals, made orthogonal by Löwdin's method, and our own script averages over energy, so counts and shares are approximate.", "A shell's centre is the mean energy of the middle 80% of its filled states, over all its element's atoms, and its marks are the means around their 10% and 90% points. Its count includes its share of the bonds, so a formally empty shell has one too.", "Energies are from the Fermi level, and states are counted down to −17 eV. A shell may have gaps between its marks, so its centre is a mean and needn't be a level. Weight in a distant band can pull a mark far out, and the centre too.", "Densities of states are of both spins, and are converged to about 5%, except beside narrow peaks and in dips. Those at the Fermi level are averaged over about 0.1 eV, so beside a steep edge they take in its tail.", "The rest of the states lies in shells that aren't named, such as most elements' outer s, or in no orbital, as between the atoms. Most metals' empty p shells aren't projected on, so their neighbours' counts and shares take in part of that weight.", "The empty d shell of Ba is projected on for the shares, and not for the counts.", "The d shell of Ba is wide enough to take in part of the neighbours' states, so its weight at the Fermi level can be too high.", "These states are calculated without spin–orbit coupling, which would split Ba 5p and Ta 5d."], "structure": {"cell": {"a": 6.974, "b": 6.978, "c": 12.076, "beta": 125.22}, "sites": [["Ba", "4e", 0.2558, 0.0298, 0.7501], ["Zr", "2a", 0, 0, 0], ["Ta", "2d", 0.5, 0, 0.5], ["S", "4e", 0.2081, 0.0009, 0.2549], ["S", "4e", 0.252, 0.7176, 0.0245], ["S", "4e", 0.3069, 0.2269, 0.0241]], "relaxed_in": "r²SCAN", "starting_structure": "a calculated one from the Open Quantum Materials Database"}, "values": {"filled_shells": {"Ba 5p": {"electrons_per_atom": 6.0, "centre_eV": -13.65, "lower_mark_eV": -14.4, "upper_mark_eV": -12.9}, "Zr 4d": {"electrons_per_atom": 2.8, "centre_eV": null, "lower_mark_eV": null, "upper_mark_eV": -1.1}, "Ta 5d": {"electrons_per_atom": 3.7, "centre_eV": null, "lower_mark_eV": null, "upper_mark_eV": -0.9}, "S 3p": {"electrons_per_atom": 4.9, "centre_eV": -3.7, "lower_mark_eV": -5.6, "upper_mark_eV": -2.0}}, "states_at_the_fermi_level_per_eV_per_atom": 0.22, "mean_states_per_eV_per_atom_in_ranges_from_the_fermi_level": {"−1.5 to 0 eV": 0.067, "−0.3 to 0 eV": 0.2, "0 to 0.3 eV": 0.26, "0 to 1.5 eV": 0.43}, "shares_at_the_fermi_level_percent": {"Ta 5d": 47, "Zr 4d": 28, "S 3p": 16, "Ba 5d": 4, "the rest": 5}, "states_at_the_fermi_level_per_eV_per_atom_of_its_element": {"Ba 5d": 0.044, "Zr 4d": 0.62, "Ta 5d": 1.03, "S 3p": 0.059}}, "ground_state": {"method": "r²SCAN", "program": "our DFT code", "energy_above_hull_meV_per_atom": 38, "magnetic_order": "none"}, "notes_on_the_results": {"notes": ["Part of Zr 4d lies far down, among the s bands, which pull its lower mark down to −11.1 eV, and can pull its centre too, which comes out at −4.53 eV, so neither is given as a value.", "Part of Ta 5d lies far down, among the s bands, which pull its lower mark down to −11.0 eV, and can pull its centre too, which comes out at −4.79 eV, so neither is given as a value.", "Within 1.5 eV of the Fermi level the density of states, per eV and atom and averaged over about 0.1 eV, is highest (1.09) at the upper end of that range. Unaveraged, it is under 0.002, as in a gap or a very light band, from about −1.55 to −0.65 eV."]}, "run_times": {"this_property": ["Our DFT code, r²SCAN single point with density of states, 2 runs (20 atoms, 100 k-points, 700-point k-mesh for the density of states): 79 s to 1.9 min each on 16 vCPUs (AMD EPYC).", "Of these, the runs added for the analysis of the shells (methods run: r²SCAN) used 30 vCPU-minutes.", "Of these, the runs added for the analysis of the Fermi level (methods run: r²SCAN) used 21 vCPU-minutes.", "A calculation may also rest on runs that weren't added for it."]}}